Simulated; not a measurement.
{"formula": "InSb", "space_group": "F-43m", "property": "spin–orbit splittings at the band edges", "method": {"name": "r²SCAN with spin–orbit coupling", "program": "dft", "known_error": "In our tests on 11 semiconductors with no atom heavier than tellurium, r²SCAN's split-off energies were typically 5% under the measured ones (in Carrier and Wei, arXiv:cond-mat/0403409), while its gaps are usually too narrow, and its spin splittings have had only one test against measurement (Sakano et al., arXiv:1205.3005)."}, "notes": ["The bands, and so the gap, were made self-consistent with spin–orbit coupling, with no atom moved.", "The remaining notes are on the crystal's structure and ground state.", "With spin–orbit coupling a gap in r²SCAN+rVV10 is usually too narrow, so it needn't be nearer the real one than the gap without."], "caution": "The crystal's structure or ground state is in some doubt; see the notes after the results.", "values": {"r²SCAN_gap_without_the_coupling_eV": 0.12, "r²SCAN_gap_with_the_coupling_eV": 0.0}, "measured": ["The measured band gap is 0.236 eV, at 4.2 K, by infrared transmission, on a film, taken here to be of the form with space group F-43m (Dai et al., Applied Physics Letters, 1998).", "A measured gap includes the effects of vibrations and of spin–orbit coupling, which usually narrow it, and an optical one is lower again by the exciton's binding. Where the gap is indirect, a value that isn't said to be direct or indirect may be the lowest direct gap.", "Measured: band gap 0.17 eV (ZnS type, 298 K).", "Measured: band gap 0.17 eV (sphalerite, 300 K, direct).", "Measured: band gap 0.18 eV (cubic, 300 K)."], "structure": {"cell": {"a": 6.522}, "sites": [["In", "4a", 0, 0, 0], ["Sb", "4c", 0.25, 0.25, 0.25]], "relaxed_in": "r²SCAN+rVV10", "starting_structure": "a measured one from the Crystallography Open Database"}, "ground_state": {"method": "r²SCAN+rVV10", "program": "dft", "energy_above_hull_meV_per_atom": 0, "magnetic_order": "none"}, "notes_on_the_results": {"notes": ["With the coupling any gap is under 0.05 eV in this functional, so there are no band edges to tell of.", "HSE06 with the coupling keeps a gap, of 0.10 eV.", "The remaining notes are on the crystal's structure and ground state.", "In r²SCAN+rVV10, a gap as narrow as this crystal's is often half the real one, or less."]}, "run_times": {"this_property": ["r²SCAN single point, 2 runs (2 atoms): 2 s (5×5×5 k-mesh) and 2 s (8×8×8 k-mesh) on 4 vCPUs (Intel Xeon).", "r²SCAN single point with band energies, 3 runs (2 atoms, 7×7×7 k-mesh): from 2 s (bands at 2 k-points) to 3 s (bands at 72 k-points) on 4 vCPUs (Intel Xeon), summing to 7 s.", "r²SCAN+SOC single point with band energies (2 atoms, 6×6×6 k-mesh, with a search for the band edges): 12 s on 4 vCPUs (Intel Xeon).", "Together these used 92 vCPU-seconds."]}}